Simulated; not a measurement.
{"formula": "Ca3Al2O6", "space_group": "I4/mmm", "property": "large polarons", "method": {"name": "r²SCAN, by Fröhlich's model and Feynman's solution of it, from the band masses, the Born charges and the vibrations at Γ", "program": "dft", "known_error": "In our tests on six simple semiconductors and halides, the electrons' coupling lay within 20% of the value that follows from measurements in five (listed by Devreese, arXiv:cond-mat/0004497) and was half of it in CuCl (whose measured phonon we took from memory), and holes, edges of d or f bands and compounds of Pb, Bi or Po weren't tested."}, "notes": ["Masses are in electron masses, at the polar phonons' energy from each band edge, and α is the Fröhlich coupling. The model leaves out short-range forces, which can trap a carrier whatever its α.", "Here k is in the reciprocal vectors of the cell that is given.", "The remaining notes are on the crystal's structure and ground state.", "The gap in r²SCAN is typically 20 to 30% too narrow, by our tests."], "caution": "Some of these results are doubtful; see the notes after them.", "values": {"electron_frohlich_coupling": 2.66, "electron_polaron_binding_meV": 189, "electron_polaron_mass_m_e": 1.1, "hole_frohlich_coupling": 3.95, "hole_polaron_binding_meV": 287, "hole_polaron_mass_m_e": null, "mean_longitudinal_polar_phonon_meV": 69}, "structure": {"cell": {"a": 3.655, "c": 18.892}, "sites": [["Ca", "2a", 0, 0, 0], ["Ca", "4e", 0, 0, 0.1829], ["Al", "4e", 0, 0, 0.3975], ["O", "4e", 0, 0, 0.3031], ["O", "8g", 0, 0.5, 0.0832]], "relaxed_in": "r²SCAN", "starting_structure": "a calculated one from the Open Quantum Materials Database"}, "ground_state": {"method": "r²SCAN", "program": "dft", "energy_above_hull_meV_per_atom": 42, "magnetic_order": "none"}, "notes_on_the_results": {"notes": ["ε∞ is 3.38 and ε₀ is 15.5, and 1/ε∞ − 1/ε₀, as a mean over directions, is 0.231. The longitudinal polar modes that screen most lie between 36 and 101 meV.", "Electrons, at Γ: the conductivity mass is 0.63, and α uses ⟨√m⟩² = 0.65. Summed over the polar modes, α is 2.66, and with a mean phonon of 69 meV the length √(ħ/2mω) is 9.3 Å. The polaron is bound by 189 meV, and its mass is 1.1. Another valley at the zone-boundary point k = (0.5, 0.5, 0), 0.08 eV further from the gap, is left out.", "Holes, at the zone-boundary point k = (0.5, 0.5, 0): the conductivity mass is 1.1, and α uses ⟨√m⟩² = 1.5. Summed over the polar modes, α is 3.95, and with a mean phonon of 69 meV the length √(ħ/2mω) is 6.2 Å. The polaron is bound by 287 meV, and its mass is 6.4. With the band's anisotropy, the coupling is taken to add to the polaron's mass as α = 5.71 would in a round band. By direction and band, the masses run from about 0.69 to 17 or more, so one mass stands for them only roughly. The polaron's mass counts as no value, since at so strong a coupling it rises steeply with any error in α, and the carrier may trap itself."]}, "run_times": {"this_property": ["r²SCAN DFPT Γ-point phonons, permittivity and Born charges with their ground state (11 atoms, 100 k-points, further k-points of its own for the field's response): 15 s on 16 vCPUs (AMD EPYC).", "r²SCAN single point with band energies, 4 runs (11 atoms, 100 k-points): from 6 s (bands at 4 k-points) to 9 s (bands at 42 k-points) on 4 vCPUs (AMD EPYC), summing to 30 s.", "Together these used 6.0 vCPU-minutes."]}}